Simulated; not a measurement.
{"film": "amorphous Ga–Zn oxide (Ga:Zn = 5:1)", "defect": "an oxygen vacancy", "method": "Plane-wave PAW DFT in VASP 6.6.1, with the potentials In_d, Ga_d_GW, Zn, O and H, at 450 eV, in a periodic amorphous cell of about 72 metal atoms, made self-consistent at the one k-point (¼, ¼, ¼). Each run begins with a rough one in PBEsol, which in a charged cell gives a BRMIX warning, as it starts from neutral atoms. Every run is a single point at a structure that r²SCAN relaxed in our DFT code, in a cell that a learned potential had quenched. A defect's structure is a minimum from a search about one site. It needn't be the lowest there, nor its charge the stable one. The cell has one defect for about 100 O, and a uniform background cancels any charge. Its O are matched to the perfect film's by the least movement, which also names any vacant site, and a distance from the defect is from the nearest of that site and its H. The O K edge is the absorption of X-rays by one O's 1s electron, in the dipole approximation, as the mean of three polarisations. The cell is made self-consistent, without spin, with a whole 1s electron or half of one taken from that O and from the cell, in the meta-GGA r²SCAN or LAK. With that density held, the empty levels are found at four special k-points. A line's energy is its level, plus the cost in total energy of the whole hole in the same functional, plus one constant for each method, which puts crystalline ZnO's highest peak at 537.6 eV, the median of seven published spectra, which span 1.1 eV. Lines are Gaussians, 1 eV wide at half height, and there are no vibrations or excitations of a second electron. Everything is for 528 to 548 eV. The edge is where the cross-section first reaches 0.25 Mb, the mean energy is weighted by it, and a peak is a maximum that stands out by 3% of the highest. An initial-state shift is the depth of r²SCAN's 1s level with no hole, less the mean in the perfect cell. For that, the levels of the half of the atoms that lie furthest from the defect are aligned with the perfect cell's. The O is the hydroxyl's, or at a vacancy the one within 4 Å whose level the vacancy changes most, up or down. It's compared with the O at the same site of the perfect film. A film's spectrum would be the mean over all its O. In, Ga and Zn count as bonded to O within 2.65, 2.35 and 2.5 Å, and to H within 2.45, 2.2 and 2.25, and H to O within 1.3.", "film's_making": "The film is modelled by 8 cubic, periodic and stoichiometric cells of 174 atoms, with no surface and no hydrogen of their own. A learned potential cooled each from a melt, at 10 K/ps from 1,900 to 700 K, at no pressure. r²SCAN relaxed the cells to zero pressure, though a cube keeps a shear stress of about 1 GPa, and aged them: it put a vacancy (neutral, and +2) or a proton at each O, or a hydride beside each metal atom, relaxed, undid that and relaxed again, and kept any form that was over 0.04 eV lower with no O–O or metal–metal bond. A wider search can still find lower ones. A sputtered or ALD film isn't made so, and its structure may differ.", "known_errors": "At three sites in r²SCAN with a whole hole, a 3×3×3 mesh in place of the four k-points changed the cross-section by 1% on average, and moved the edge and peaks by at most 0.1 eV, though a faint peak can come or go. No larger cell was tried, and no second code has repeated a spectrum.", "lab_check": "Six measured peaks of crystalline β-Ga₂O₃, In₂O₃ and Mg(OH)₂ were compared with our nearest ones. On the scale that we had fixed beforehand, from the highest peaks of ZnO and MgO, r²SCAN's with a whole hole were 1.0 eV off on average, or 30% of the peaks' spacing, which misses our bar of 15%. That matched different peaks of MgO, so after seeing the spectra we set the scale here on ZnO alone. On it the miss is 0.5 eV (15%) with a whole hole in either functional, which is no fresh test. Half a hole does as well on the oxides, but gives no separate first peak in the hydroxide. The heights weren't checked, and we found no measured spectrum of a film like these or of a defect.", "series": "O K edges: oxygen vacancies in amorphous Ga–Zn oxide (Ga:Zn = 5:1)", "cell": {"name": "cell 6, site 141", "atoms_with_no_defect": "Ga60 Zn12 O102", "side_Å": 12.78, "film's_density_g/cm³": 5.2}, "charge": "0", "metals_about_the_vacant_site_in_the_perfect_film": "Ga2Zn", "atoms_within_4_Å_of_the_defect_or_described_below,_by_their_numbers_in_this_cell,_xyz_in_Å": "the vacant site: 0.00 0.00 0.00; Ga 48: -0.58 -1.15 0.88; Ga 44: -1.32 0.88 -0.27; Zn 66: 2.17 0.62 -0.18; O 72: 2.11 -1.28 -0.55; O 149: 0.16 -0.82 2.54; O 77: -0.08 -2.78 0.01; O 105: 1.43 2.12 -1.15; O 170: -1.47 1.30 -2.09; Ga 57: 0.87 -2.29 -1.53; O 108: -1.65 2.42 0.69; O 107: -0.54 -1.60 -2.53; O 135: -3.06 0.33 0.28; Ga 18: -0.44 0.13 -3.13; O 125: -2.26 -1.90 1.34; O 151: 1.37 0.32 -3.11; O 91: 2.76 1.09 1.69; Ga 42: -3.40 -1.44 -0.21; Ga 14: 1.47 3.52 0.02; Ga 49: -0.38 0.35 3.86; Ga 53: -3.23 1.37 1.82; O 74: 0.95 3.41 1.78", "O": "atom 72", "is": "the most changed O within 4 Å", "neighbours_(and_how_many_O_each_metal_has)": "Ga at 1.87 Å (4 O), Ga at 1.88 Å (4 O), Zn at 1.93 Å (4 O)", "from_the_defect_Å": 2.53, "in_the_perfect_film": "Ga at 1.85 Å (4 O), Ga at 1.85 Å (4 O), Zn at 1.99 Å (5 O)", "moved_from_there_Å": 0.2, "initial-state_shift_in_r²SCAN_eV": 0.34, "of_which_the_change_from_the_perfect_film_eV": 0.4, "absorption_in_the_perfect_film": {"cross-section_in_Mb_at_every_0.5_eV_from_528_eV": {"r²SCAN, whole hole": "0.00 0.00 0.00 0.00 0.00 0.00 0.00 0.02 0.07 0.16 0.39 0.74 0.99 1.02 0.88 0.79 0.84 0.92 0.94 0.96 1.00 1.01 0.90 0.73 0.59 0.50 0.46 0.43 0.40 0.36 0.36 0.38 0.41 0.44 0.43 0.41 0.39 0.35 0.30 0.27 0.28", "r²SCAN, half a hole": "0.00 0.00 0.00 0.00 0.00 0.00 0.01 0.03 0.08 0.16 0.31 0.52 0.76 0.91 0.83 0.77 0.85 0.93 1.00 1.05 1.13 1.27 1.25 1.06 0.84 0.71 0.65 0.60 0.52 0.49 0.46 0.46 0.51 0.54 0.53 0.52 0.47 0.39 0.33 0.32 0.32", "LAK, whole hole": "0.00 0.00 0.00 0.00 0.00 0.00 0.00 0.02 0.07 0.17 0.41 0.74 0.96 0.98 0.86 0.79 0.82 0.89 0.91 0.92 0.97 0.98 0.86 0.71 0.55 0.47 0.44 0.40 0.38 0.36 0.36 0.37 0.39 0.42 0.42 0.40 0.38 0.34 0.28 0.26 0.26"}, "peaks_in_eV_(and_Mb)": {"r²SCAN, whole hole": "534.3 (1.04), 538.3 (1.02), 544.6 (0.44)", "r²SCAN, half a hole": "534.5 (0.91), 538.7 (1.29), 544.5 (0.54)", "LAK, whole hole": "534.3 (1.00), 538.3 (0.99), 544.7 (0.43)"}, "edge_eV": {"r²SCAN, whole hole": 532.75, "r²SCAN, half a hole": 532.82, "LAK, whole hole": 532.71}, "mean_energy_eV": {"r²SCAN, whole hole": 538.84, "r²SCAN, half a hole": 539.32, "LAK, whole hole": 538.8}}, "absorption_with_the_defect": {"cross-section_in_Mb_at_every_0.5_eV_from_528_eV": {"r²SCAN, whole hole": "0.00 0.00 0.00 0.00 0.00 0.00 0.00 0.00 0.02 0.10 0.33 0.78 1.19 1.20 0.96 0.84 0.83 0.85 0.91 0.95 0.91 0.83 0.78 0.72 0.62 0.50 0.43 0.44 0.44 0.39 0.34 0.32 0.32 0.35 0.40 0.40 0.38 0.37 0.35 0.30 0.28", "r²SCAN, half a hole": "0.00 0.00 0.00 0.00 0.00 0.00 0.00 0.02 0.05 0.14 0.31 0.60 0.89 1.00 0.96 0.90 0.86 0.88 1.02 1.17 1.11 1.03 1.07 1.06 0.85 0.65 0.61 0.65 0.59 0.48 0.43 0.39 0.39 0.45 0.48 0.47 0.45 0.42 0.37 0.33 0.32", "LAK, whole hole": "0.00 0.00 0.00 0.00 0.00 0.00 0.00 0.01 0.03 0.11 0.36 0.81 1.16 1.14 0.94 0.84 0.81 0.82 0.89 0.92 0.87 0.80 0.75 0.70 0.60 0.48 0.42 0.42 0.42 0.38 0.34 0.32 0.31 0.34 0.39 0.39 0.38 0.37 0.33 0.28 0.27"}, "peaks_in_eV_(and_Mb)": {"r²SCAN, whole hole": "534.2 (1.26), 537.5 (0.95), 545.2 (0.41)", "r²SCAN, half a hole": "534.5 (1.00), 537.5 (1.17), 539.2 (1.09), 541.5 (0.65), 545.0 (0.48)", "LAK, whole hole": "534.2 (1.20), 537.4 (0.92), 545.2 (0.39)"}, "edge_eV": {"r²SCAN, whole hole": 532.88, "r²SCAN, half a hole": 532.86, "LAK, whole hole": 532.82}, "mean_energy_eV": {"r²SCAN, whole hole": 538.75, "r²SCAN, half a hole": 539.17, "LAK, whole hole": 538.72}}, "change_from_the_perfect_film_eV": {"edge": {"r²SCAN, whole hole": 0.13, "r²SCAN, half a hole": 0.04, "LAK, whole hole": 0.11}, "mean energy": {"r²SCAN, whole hole": -0.09, "r²SCAN, half a hole": -0.15, "LAK, whole hole": -0.09}}, "run_times": ["r²SCAN ground state, with core levels and field gradients, in VASP, 2 runs (173 to 174 atoms): 408 to 521 s each on 16 vCPUs (AMD EPYC).", "r²SCAN single point with a core hole, and its absorption at that density, in VASP, 2 runs (173 to 174 atoms): 1,648 to 1,801 s each on 16 vCPUs (AMD EPYC, Intel Xeon).", "r²SCAN single point with half a core hole, and its absorption at that density, in VASP, 2 runs (173 to 174 atoms): 1,632 to 2,061 s each on 16 vCPUs (AMD EPYC).", "LAK single point with a core hole, and its absorption at that density, in VASP, 2 runs (173 to 174 atoms): 1,471 to 2,096 s each on 16 vCPUs (AMD EPYC).", "LAK ground state, with core levels and field gradients, in VASP, 2 runs (173 to 174 atoms): 631 to 816 s each on 16 vCPUs (AMD EPYC, Intel Xeon)."]}